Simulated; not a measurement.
{"formula": "Ti2ZnB2", "space_group": "Cmmm", "property": "surface energy and work function", "of": {"face": "(0 1 0)", "terminations": ["Ti, with B at 0.80 Å beneath it as cut", "Zn, with Ti at 1.60 Å beneath it as cut"]}, "method": {"name": "r²SCAN on a slab", "program": "dft", "known_error": "In our r²SCAN tests, work functions were 0.2 eV too low on average and up to 0.7 (37 faces of 16 crystals), and five elements' mean surface energies within 21% of measurement; compounds' are untested."}, "notes": ["The surface stress is rough: in our test on one face of a metal, it went from 0.8 to 1.9 N/m with the mesh and the thickness.", "The cut breaks 40.7 Ti–Zn (2.74 Å), 10.2 Ti–Ti (3.20 Å) and 10.2 Zn–B (2.40 Å) bonds per nm², for the two new faces together.", "The slab's two sides differ, so its energy and stress are their means, and any pair of numbers is in the order of the terminations.", "The slab is bare and stoichiometric. A learned potential (PET-OMat) chose its cut and starting positions, from which r²SCAN relaxed it, with its middle held. A reconstruction may have been missed, and no other thickness was tried."], "values": {"mean_surface_energy_J_per_m2": 2.02, "work_function_eV": [3.38, 4.44], "mean_tensile_surface_stress_averaged_over_directions_N_per_m": 2.4, "outer_atoms_move_out_from_slab_middle_A": [{"Ti": -0.06}, {"Zn": 0.04}]}, "structure": {"cell": {"a": 3.024, "b": 11.325, "c": 3.249}, "sites": [["Ti", "4i", 0, 0.1414, 0], ["Zn", "2c", 0.5, 0, 0.5], ["B", "4j", 0, 0.2877, 0.5]], "relaxed_in": "r²SCAN", "starting_structure": "a calculated one, made by putting other elements into a structure from the Materials Project or the Crystallography Open Database and relaxing it with the learned potential PET-OMat", "slab": {"atoms": 15, "thickness_A": 17.0, "surface_cell": {"a": 3.02, "b": 3.25, "gamma": 90.0}}}, "ground_state": {"method": "r²SCAN", "program": "dft", "energy_above_hull_meV_per_atom": 8, "magnetic_order": "none"}, "run_times": {"this_property": ["The learned potential PET-OMat, first guess at the structure, which DFT may not use (5 atoms): 12 s on 4 vCPUs (Intel Xeon).", "The learned potential PET-OMat, screening and relaxations of candidate slabs, 3 runs (at most 112 atoms): from 62 s (1 face) to 1.9 min (14 faces) on 16 vCPUs (AMD EPYC), summing to 4.0 min.", "r²SCAN relaxation in a fixed cell, 4 runs (cell with vacuum): from 41 s (15 atoms, 144 k-points, 5 steps) to 65 s (25 atoms, 84 k-points, 5 steps) on 16 vCPUs, summing to 3.8 min.", "r²SCAN single point, 5 runs: from 22 s (25 atoms, 170 k-points, cell with vacuum) to 94 s (25 atoms, 180 k-points, cell with vacuum) on 16 vCPUs, summing to 3.9 min.", "r²SCAN single point, 3 runs (5 atoms): from 40 s (3,600 k-points) to 42 s (3,672 k-points) on 4 vCPUs (Intel Xeon), summing to 2.0 min.", "Together these used 3.3 vCPU-hours.", "These runs were for 4 cuts of its faces together."]}}